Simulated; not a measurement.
{"formula": "Ti6NiCu", "space_group": "I4/mmm", "property": "Bader charges", "method": {"name": "r²SCAN, with Bader's analysis of the density", "program": "our DFT code", "known_error": "In our tests on over 100 crystals, our DFT code's and VASP's mean charges of an element differed by 0.01 e in the median, and by about 0.3 e at most, in perchlorates, where our DFT code's match a calculation with all the electrons."}, "notes": ["Sites are numbered by element in the order of the structure's list, and are given only where an element's atoms differ by 0.05 e or more.", "A Bader charge is not an oxidation state: in a salt it's usually smaller, and in an alloy it also counts how the atoms share the space.", "Our own script averages the atoms' charges, and gives any maximum of the density on a bond between two like atoms of a non-metal or metalloid to those atoms.", "Electrons between the atoms, as in an electride, count as an atom's unless the density has a maximum there."], "caution": "The crystal's structure or ground state is in some doubt; see the notes after the results.", "values": {"mean_charges_e": {"Ti": 0.44, "Ni": -1.41, "Cu": -1.22}, "charges_of_unlike_sites_e": {"Ti1": 0.33, "Ti2": 0.49}, "mean_basin_volumes_Å3": {"Ti": 14.6, "Ni": 18.2, "Cu": 17.4}}, "structure": {"cell": {"a": 4.145, "c": 14.383}, "sites": [["Ti", "4e", 0, 0, 0.2498], ["Ti", "8g", 0, 0.5, 0.1136], ["Ni", "2a", 0, 0, 0], ["Cu", "2b", 0, 0, 0.5]], "relaxed_in": "r²SCAN", "starting_structure": "a calculated one from the Alexandria database"}, "ground_state": {"method": "r²SCAN", "program": "our DFT code", "energy_above_hull_meV_per_atom": 45, "magnetic_order": "antiferromagnetic", "kind_of_order_is_decided_in_this_method": false}, "notes_on_the_results": {"notes": ["The remaining notes are on the crystal's structure and ground state.", "The magnetic order is undecided, since the lowest states are too close to rank with confidence. DFT often gives a metal weak moments that the real one lacks, so this one's may not be real."]}, "run_times": {"this_property": ["Our DFT code, r²SCAN single point with Bader charges (16 atoms, 400 k-points, spin-polarised): 96 s on 16 vCPUs (AMD EPYC)."]}}